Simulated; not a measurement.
{"material": "amorphous Ta₇₂Hf₁₉Al₉ oxide", "family": "amorphous high-κ oxides", "design": {"base": "Ta", "second": "Hf", "second_percent": 19, "third": "Al", "third_percent": 9, "fourth": null, "fourth_percent": 0, "nitrogen": 0}, "nominal_atomic_percent": {"Al": 2.71, "Hf": 5.73, "O": 69.83, "Ta": 21.72}, "method": "One cell of this glass, which learned potentials quenched from the melt and DFT then relaxed. One cell's values scatter about the glass's. Springs kept the hot anions from pairing. So fast a quench leaves more disorder than a real glass has, and the composition may really crystallise or unmix. VASP then calculated the cells in r²SCAN+rVV10 at one k-point, without spin. A cell counts as relaxed if no force is over 0.15 eV/Å. A learned potential proposes how the ions follow a strain or a field, and directions in which it slides are pinned. That can leave one cell's modulus a fifth too high. The moduli are Voigt's averages, an upper bound. Neighbours are counted within 1.32 times the cation's usual distance to its three nearest anions, and their means are over the cations. The mean bond length averages each kind of bond's median. The formation energy is from the elements' crystals and molecules, whose runs had their own cutoff and k-meshes, with no correction. The electrons' responses are plain r²SCAN's. The spectrum is of independent electrons on a finer mesh, with the empty bands raised by HSE06's shift. Tauc's line is fitted where α is 30,000 to 200,000 per cm, and no gap is given where it ends well below the cells' lowest transitions. The index is at 633 nm, from ε∞ in a finite field, with that spectrum's dispersion.", "check_against_measurements": {"summary": "Against measurements on dense films and bulk glasses of oxides and oxynitrides, this method's mean error, and its root-mean-square error in a change, were: density 1% low and 5% (45 cases); Young's modulus 18% low and 21% (29 cases); index 1% high and 3% (34 cases); dielectric constant κ 3% low and 37% (76 cases); Tauc gap 13% low and 23% (31 cases, and 1 with no value). Over amorphous materials of all sorts, they were 1% high and 2% for 50 bond lengths, and 1% high and 13% for 53 coordination numbers. No formation energy or thermal conductivity was compared.", "properties": {"density": {"bar": "met", "least_change_taken_as_resolved": "12%"}, "Young's modulus": {"bar": "missed, with an error in a change of 21% (23% among films), against a bar of 11% and 64% for predicting no change", "least_change_taken_as_resolved": "26%"}, "refractive index": {"bar": "missed, with an error in a change of 4.1% among films, against a bar of 3.5% and 19% for predicting no change", "least_change_taken_as_resolved": "7%"}, "dielectric constant κ": {"bar": "missed, with an error in a change of 37% (45% among films), against a bar of 15% and 90% for predicting no change", "least_change_taken_as_resolved": "57%"}, "Tauc gap": {"bar": "missed, with an error in a change of 23%, against a bar of 9% and 39% for predicting no change", "least_change_taken_as_resolved": "26%"}, "mean bond length": {"bar": "missed, with an error in a change of 2.7% among films, against a bar of 2% and 22% for predicting no change", "least_change_taken_as_resolved": "4%"}, "mean coordination number": {"bar": "missed, with an error in a change of 13% (15% among films), against a bar of 10% and 69% for predicting no change", "least_change_taken_as_resolved": "17%"}}}, "atoms_in_the_cell": {"Al": 3, "Hf": 6, "O": 69, "Ta": 21}, "density_g_per_cm3": 7.707, "youngs_modulus_gpa": 99.732, "mean_coordination": 5.667, "mean_bond_length_angstrom": 1.984, "formation_energy_ev_per_atom": -3.158, "static_dielectric_constant": 17.648, "refractive_index": 2.074, "tauc_gap_ev": 4.879, "bulk_modulus_gpa": 75.038, "shear_modulus_gpa": 39.004, "electronic_dielectric_constant": 4.142, "hse06_gap_between_levels_at_gamma_ev": 4.668, "failures": [], "structure_from_the_learned_potential": {"cubic_cell_side_angstrom": 10.992, "positions_angstrom": {"Al": [[5.171, 2.578, 1.651], [7.242, 4.606, 0.795], [2.431, 1.189, 1.959]], "Hf": [[10.217, 3.876, 1.919], [0.63, 7.938, 5.701], [6.398, 5.652, 8.738], [5.063, 0.609, 6.709], [2.15, 0.093, 4.691], [2.427, 4.466, 2.531]], "O": [[6.323, 6.964, 10.309], [5.774, 1.18, 2.604], [2.901, 8.55, 1.395], [10.675, 8.225, 2.111], [10.957, 6.018, 6.666], [0.098, 6.832, 9.612], [2.608, 7.85, 6.51], [4.989, 0.35, 8.699], [2.496, 0.006, 6.714], [1.288, 9.349, 4.52], [2.833, 2.397, 9.819], [1.131, 1.196, 3.183], [10.474, 5.792, 1.119], [9.715, 8.598, 6.153], [5.115, 6.876, 7.771], [0.628, 8.949, 7.604], [4.136, 0.668, 4.908], [2.428, 5.764, 0.846], [10.262, 0.391, 7.914], [9.447, 9.416, 9.821], [10.416, 1.837, 10.282], [8.922, 10.479, 4.197], [5.919, 4.095, 1.727], [1.739, 0.577, 0.496], [0.661, 4.278, 3.436], [2.838, 6.301, 3.328], [3.188, 4.814, 6.879], [8.773, 4.607, 5.74], [4.492, 9.483, 6.982], [3.371, 2.676, 1.881], [4.216, 8.675, 4.324], [8.011, 9.885, 7.207], [0.241, 0.756, 5.391], [5.249, 6.87, 1.785], [9.519, 2.367, 3.06], [3.193, 8.695, 9.433], [3.37, 3.771, 4.227], [9.012, 1.907, 5.481], [8.39, 6.378, 8.335], [1.852, 4.797, 9.235], [6.11, 3.211, 4.86], [10.215, 4.39, 9.595], [1.005, 2.306, 8.002], [3.267, 10.872, 2.828], [10.784, 6.768, 4.251], [0.76, 9.2, 0.003], [8.435, 8.483, 1.278], [9.029, 2.862, 7.88], [6.448, 4.38, 7.126], [9.232, 5.094, 3.272], [6.581, 9.607, 10.797], [1.852, 10.744, 9.16], [10.11, 10.971, 1.826], [7.686, 1.216, 9.879], [8.649, 3.409, 0.767], [6.385, 10.482, 4.982], [0.264, 3.517, 5.865], [7.779, 6.225, 1.408], [4.842, 5.971, 5.167], [4.719, 4.551, 9.275], [5.479, 1.965, 0.063], [5.663, 9.255, 2.265], [4.224, 10.676, 0.201], [6.569, 8.001, 5.785], [7.368, 4.254, 9.964], [4.195, 2.556, 7.02], [6.778, 1.535, 6.922], [0.958, 3.672, 0.854], [8.338, 7.872, 3.899]], "Ta": [[6.599, 7.968, 0.822], [8.746, 2.729, 9.843], [10.154, 0.793, 3.66], [2.621, 9.413, 7.726], [9.281, 6.974, 2.559], [10.102, 9.44, 0.773], [9.728, 9.655, 7.988], [7.465, 3.084, 6.136], [4.759, 7.643, 6.152], [10.122, 5.825, 8.42], [10.406, 4.971, 4.956], [3.887, 7.689, 2.72], [2.64, 9.74, 10.916], [1.241, 1.457, 9.699], [10.503, 2.013, 6.728], [7.946, 9.221, 5.33], [5.18, 10.676, 3.446], [0.97, 5.383, 10.81], [5.869, 0.348, 10.291], [4.489, 4.145, 5.603], [3.316, 3.767, 8.472]]}}, "structure_relaxed_by_dft": {"cubic_cell_side_angstrom": 10.927, "positions_angstrom": {"Al": [[5.125, 2.552, 1.628], [7.14, 4.591, 0.799], [2.385, 1.163, 1.935]], "Hf": [[10.144, 3.877, 1.873], [0.662, 7.862, 5.689], [6.268, 5.578, 8.686], [5.034, 0.588, 6.663], [2.151, 0.081, 4.668], [2.423, 4.434, 2.453]], "O": [[6.236, 6.869, 10.254], [5.763, 1.162, 2.554], [2.861, 8.502, 1.427], [10.629, 8.261, 2.155], [0.008, 5.956, 6.598], [10.924, 6.826, 9.484], [2.631, 7.773, 6.477], [4.911, 0.334, 8.649], [2.557, 0.026, 6.682], [1.298, 9.272, 4.493], [2.742, 2.379, 9.799], [1.114, 1.217, 3.19], [10.399, 5.823, 1.12], [9.67, 8.49, 6.197], [4.986, 6.782, 7.729], [0.69, 8.927, 7.551], [4.132, 0.672, 4.856], [2.423, 5.795, 0.811], [10.443, 0.451, 8.045], [9.377, 9.384, 9.766], [10.343, 1.871, 10.302], [8.902, 10.393, 4.184], [5.813, 4.094, 1.736], [1.67, 0.553, 0.482], [0.662, 4.266, 3.38], [2.75, 6.252, 3.339], [3.119, 4.766, 6.766], [8.75, 4.544, 5.735], [4.523, 9.405, 6.939], [3.334, 2.629, 1.826], [4.209, 8.636, 4.312], [8.09, 10.004, 7.153], [0.256, 0.713, 5.409], [5.178, 6.789, 1.763], [9.451, 2.413, 3.062], [3.227, 8.602, 9.403], [3.362, 3.737, 4.149], [8.994, 1.844, 5.459], [8.267, 6.282, 8.245], [1.784, 4.843, 9.123], [6.079, 3.129, 4.784], [10.114, 4.385, 9.607], [1.107, 2.411, 7.936], [3.234, 10.8, 2.806], [10.725, 6.746, 4.203], [0.755, 9.12, 10.899], [8.412, 8.427, 1.245], [9.023, 2.864, 7.84], [6.359, 4.346, 7.025], [9.165, 5.071, 3.256], [6.538, 9.531, 10.726], [1.949, 10.665, 9.102], [10.029, 0.047, 1.836], [7.648, 1.181, 9.806], [8.532, 3.395, 0.79], [6.366, 10.412, 4.959], [0.307, 3.464, 5.788], [7.715, 6.191, 1.412], [4.855, 5.935, 5.057], [4.608, 4.442, 9.173], [5.465, 1.983, 0.031], [5.662, 9.163, 2.254], [4.197, 10.64, 0.251], [6.582, 7.948, 5.869], [7.268, 4.205, 9.908], [4.147, 2.521, 6.946], [6.749, 1.524, 6.924], [0.969, 3.724, 0.833], [8.272, 7.83, 3.896]], "Ta": [[6.551, 7.891, 0.829], [8.668, 2.726, 9.806], [10.082, 0.837, 3.681], [2.676, 9.352, 7.7], [9.25, 6.958, 2.551], [10.051, 9.433, 0.792], [9.755, 9.643, 7.973], [7.415, 3.048, 6.072], [4.745, 7.571, 6.098], [10.003, 5.74, 8.32], [10.368, 4.936, 4.896], [3.841, 7.608, 2.73], [2.628, 9.668, 10.863], [1.172, 1.4, 9.607], [10.488, 2.01, 6.719], [7.938, 9.165, 5.338], [5.161, 10.601, 3.419], [0.947, 5.434, 10.714], [5.826, 0.34, 10.227], [4.464, 4.116, 5.543], [3.175, 3.683, 8.364]]}}, "run_times": ["melt and quench on the learned potential PET-MAD-S 1.6 (with VASP's single points, to correct its pressure), 6 runs (96 to 100 atoms): 6,678 to 10,663 s each on 4 vCPUs (AMD EPYC).", "r²SCAN+rVV10 relaxation in VASP, 6 runs (96 to 100 atoms): 572 to 2,584 s each on 16 vCPUs (AMD EPYC, Intel Xeon).", "r²SCAN response to a field in VASP, 4 runs (96 to 100 atoms): 875 to 1,578 s each on 16 vCPUs (Intel Xeon).", "r²SCAN+rVV10 force constants in VASP, 4 runs (96 to 100 atoms): 693 to 1,297 s each on 16 vCPUs (AMD EPYC, Intel Xeon).", "r²SCAN+rVV10 elastic constants in VASP, 6 runs (96 to 100 atoms): 1,045 to 2,367 s each on 16 vCPUs (AMD EPYC, Intel Xeon).", "HSE06 levels in VASP, 4 runs (96 to 100 atoms): 190 to 341 s each on 16 vCPUs (AMD EPYC, Intel Xeon).", "r²SCAN optical spectrum in VASP, 4 runs (96 to 100 atoms): 689 to 941 s each on 16 vCPUs (AMD EPYC, Intel Xeon)."]}